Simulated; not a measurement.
{"formula": "Ca4CdF10", "space_group": "R-3m", "property": "effective masses", "method": {"name": "r²SCAN without spin–orbit coupling or phonons, as the bare bands' conductivity masses, averaged over each edge's carriers at 300 K", "program": "The DFT code and BoltzTraP2 26.3.1", "known_error": "We have no test on bands as narrow as its holes', whose masses depend strongly on the functional, and whose real carriers often hop as small polarons, while in our tests the electrons' masses of 12 semiconductors were 8% off HSE06's."}, "notes": ["A carrier's mass is the harmonic mean over directions.", "The distance to the next band is the least at one k-point, among the states within 0.1 eV of the edge.", "Values are capped at 50 mₑ. A heavier mass is only rough, and the interpolation's noise can make it far too light.", "Coordinates of k are in the reciprocal axes of the conventional cell.", "The remaining notes are on the crystal's structure and ground state.", "The gap of a halide in r²SCAN is typically 25 to 35% too narrow, by our tests."], "structure": {"cell": {"a": 3.838, "c": 47.046}, "sites": [["Ca", "6c", 0, 0, 0.2001], ["Ca", "6c", 0, 0, 0.3996], ["Cd", "3a", 0, 0, 0], ["F", "6c", 0, 0, 0.0496], ["F", "6c", 0, 0, 0.15], ["F", "6c", 0, 0, 0.2502], ["F", "6c", 0, 0, 0.3497], ["F", "6c", 0, 0, 0.4498]], "relaxed_in": "r²SCAN", "starting_structure": "a calculated one from the Alexandria database"}, "values": {"electron_mass_mₑ": 0.93, "electron_masses_by_direction_mₑ": {"in the ab plane": 0.62, "along c": "over 50"}, "electron_density_of_states_mass_mₑ": 1.3, "effective_density_of_conduction_states_at_300_K_per_cm3": 3.7e+19, "conduction_bottom_at": "Γ", "distance_to_the_next_conduction_band_eV": 2.48, "hole_mass_mₑ": 8.8, "hole_masses_by_direction_mₑ": {"in the ab plane": 5.9, "along c": "over 50"}, "hole_density_of_states_mass_mₑ": 12, "effective_density_of_valence_states_at_300_K_per_cm3": 1.1e+21, "valence_top_at": "zone-boundary point k = (0, 0.5, 1)", "distance_to_the_next_valence_band_eV": 0.07}, "ground_state": {"method": "r²SCAN", "program": "dft", "energy_above_hull_meV_per_atom": 1, "magnetic_order": "none"}, "notes_on_the_results": {"notes": ["Electrons, whose edge lies at Γ: 0.62 mₑ in the ab plane and 140 along c, with a harmonic mean of 0.93. Their density-of-states mass, with all bands and valleys, is 1.30 mₑ. At the edge's own wavevector, the next band lies 2.71 eV higher. Among the states within 0.1 eV of the edge, that vertical distance falls to about 2.48 eV.", "Holes, whose edge lies at the zone-boundary point k = (0, 0.5, 1): 5.88 mₑ in the ab plane and over 3600 along c, with a harmonic mean of 8.81. Their density-of-states mass, with all bands and valleys, is 12.5 mₑ. At the edge's own wavevector, the next band lies 0.14 eV lower. Among the states within 0.1 eV of the edge, that vertical distance falls to about 0.07 eV."]}, "run_times": {"this_property": ["r²SCAN single point with band energies, 2 runs (15 atoms, 49 k-points): 8 s (bands at 33 k-points) and 16 s (bands at 71 k-points) on 4 vCPUs (Intel Xeon).", "r²SCAN single point with band energies, 3 runs (15 atoms, 49 k-points): from 16 s (bands at 220 k-points) to 23 s (bands at 320 k-points) on 16 vCPUs (Intel Xeon), summing to 55 s.", "BoltzTraP2, band interpolation and Boltzmann transport (15 atoms, 7 bands, 284 irreducible k-points): 7 s on 4 vCPUs (AMD EPYC).", "Together these used 17 vCPU-minutes."]}}